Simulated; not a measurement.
{"formula": "Ra2CoB6O12", "space_group": "R-3", "property": "effective masses", "method": {"name": "r²SCAN+U without spin–orbit coupling or phonons, as the bare bands' conductivity masses, averaged over each edge's carriers at 300 K", "program": "The DFT code and BoltzTraP2 26.3.1"}, "notes": ["A carrier's mass is the harmonic mean over directions.", "The distance to the next band is the least at one k-point, among the states within 0.1 eV of the edge.", "The masses are averaged over magnetic domains.", "A density-of-states mass is that of one band with both spins which would hold as many carriers.", "The moments are held in their order, which a real crystal may have lost at 300 K. Another order, even of nearly the same energy, can halve or double a heavy mass.", "Values are capped at 50 mₑ. A heavier mass is only rough, and the interpolation's noise can make it far too light.", "These masses can depend strongly on the U, and with the same U two codes differed by a quarter in one of our tests. Real carriers in such a crystal may hop as small polarons, which are left out.", "Coordinates of k are in the reciprocal axes of the conventional cell.", "The remaining notes are on the crystal's structure and ground state.", "Nearly all the compounds of Ra from which the hull is built are copies of like elements' compounds, so a missing competing phase is likelier than usual.", "In our tests on oxides, the gap in r²SCAN with a U missed measured ones by 0.5 eV on average, and was about as often too wide as too narrow.", "r²SCAN+U can choose the wrong magnetic order, or give one to a crystal that really has none."], "caution": "Some of these results are doubtful; see the notes after them.", "values": {"electron_mass_mₑ": "over 50", "electron_masses_by_direction_mₑ": {"in the ab plane": "over 50", "along c": "over 50"}, "electron_density_of_states_mass_mₑ": 21, "effective_density_of_conduction_states_at_300_K_per_cm3": 2.4e+21, "conduction_bottom_at": "near k = (0.12, 0.12, 0.69)", "distance_to_the_next_conduction_band_of_its_spin_eV": 0.76, "distance_to_the_conduction_bottom_of_the_other_spin_eV": 0.7, "hole_mass_mₑ": 14, "hole_masses_by_direction_mₑ": {"in the ab plane": 10, "along c": 47}, "hole_density_of_states_mass_mₑ": 7.0, "effective_density_of_valence_states_at_300_K_per_cm3": 4.6e+20, "valence_top_at": "Γ", "distance_to_the_next_valence_band_of_its_spin_eV": 0.03, "distance_to_the_valence_top_of_the_other_spin_eV": 0.37}, "structure": {"cell": {"a": 7.184, "c": 16.841}, "sites": [["Ra", "6c", 0, 0, 0.2126], ["Co", "3a", 0, 0, 0], ["B", "18f", 0.0582, 0.2222, 0.5896], ["O", "18f", 0.0128, 0.7708, 0.0787], ["O", "18f", 0.0549, 0.2127, 0.41]], "relaxed_in": "r²SCAN+U (U = 2.3 eV on Co)", "starting_structure": "a guess, made by putting other elements into another crystal's structure, with its cell estimated from like compounds, by learned potentials and a fit to DFT's volumes"}, "ground_state": {"method": "r²SCAN+U", "program": "dft", "energy_above_hull_meV_per_atom": 0, "magnetic_order": "ferromagnetic", "kind_of_order_is_decided_in_this_method": false}, "notes_on_the_results": {"notes": ["The conduction band comes within 0.02 eV of its bottom at Γ too.", "Electrons, whose edge lies at a point near k = (0.12, 0.12, 0.69): 170 mₑ in the ab plane and 590 along c, with a harmonic mean of 220. Their band comes within 0.02 eV of that edge at Γ, where the gap counts as direct. Their density-of-states mass, that of one band with both spins which would hold as many carriers as all their valleys do, is 21.2 mₑ. At the edge's own wavevector, the next band of its spin lies 0.88 eV higher. Among the states within 0.1 eV of the edge, that vertical distance falls to about 0.76 eV. The other spin's edge lies about 0.70 eV higher.", "The remaining notes are on the crystal's structure and ground state.", "The magnetic order is undecided, since the lowest states are too close to rank with confidence.", "The gap depends on the order: in r²SCAN+U and on the same k-points, another state, with opposed spins and no net moment, has a gap that is 0.05 eV wider."], "on_the_method": {"known_error": "We have no test on magnets or on bands as narrow as its electrons' and holes', whose masses depend strongly on the functional and the U, and whose real carriers often hop as small polarons."}}, "run_times": {"this_property": ["r²SCAN+U single point with band energies, 5 runs (21 atoms, 180 k-points, spin-polarised): from 56 s (bands at 1 k-point) to 2.5 min (bands at 320 k-points) on 16 vCPUs, summing to 9.3 min.", "BoltzTraP2, band interpolation and Boltzmann transport (21 atoms, 4 bands, 311 irreducible k-points): 4 s on 4 vCPUs (AMD EPYC).", "Together these used 2.5 vCPU-hours."]}}